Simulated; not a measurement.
{"formula": "EuTiSbO6", "space_group": "P312", "property": "Mössbauer parameters", "of": {"nucleus": "121Sb"}, "method": {"name": "r²SCAN", "program": "dft", "known_error": "In our tests its isomer shifts missed 16 measured ones by 0.5 mm/s on average, and its quadrupole couplings missed 83 measured ones of various elements, three of them Sb's, by 10% in the median."}, "notes": ["The parameters are for atoms at rest. Velocities are for the γ ray of 37.13 keV. The coupling is eQVzz, for the ground level's tabulated quadrupole moment Q of −543 mb (Stone, IAEA, INDC(NDS)-0833, 2021).", "The hyperfine field rests on the calculated magnetic order, leaves out its orbital and dipolar parts, and isn't given as a value. At Sb in Pd₂MnSb it was 15% too large (Phys. Rev. C 13, OSTI 7362589).", "The isomer shift is against InSb, from the density at the nucleus by a straight line that is fitted to the measured shifts of 16 sites. In our tests that line put InSb itself at +0.47 mm/s, and not at zero. How well it ranks similar crystals hasn't been tested.", "Spin–orbit coupling is left out, which can move the gradients at and beside Eu and Sb. In our tests it moved some heavy elements' by next to nothing, and Bi's in Bi₂Se₃ by over half.", "The gradients are those of the magnetic state, whose order, uneven filling of the orbitals or slight distortion can give a site a gradient or an asymmetry that the structure's symmetry forbids.", "The remaining notes are on the crystal's structure and ground state.", "r²SCAN puts Eu's filled 4f levels too high, which narrows the gap of a compound of divalent Eu or closes it, and its volume can be 5% too small. It also binds trivalent Eu too weakly, by about 0.6 eV for each Eu atom beyond its usual error, in our test against measurement.", "Beside the open 4f shell of trivalent Ce, Eu or Yb, the gap in r²SCAN usually opens at the 4f levels, and was 4 to 8 times too narrow in our tests on five oxides.", "r²SCAN can choose the wrong magnetic order, or give one to a crystal that really has none."], "caution": "The crystal's structure or ground state is in some doubt; see the notes after the results.", "structure": {"cell": {"a": 5.194, "c": 4.974}, "sites": [["Eu", "1a", 0, 0, 0], ["Ti", "1d", "1/3", "2/3", 0.5], ["Sb", "1f", "2/3", "1/3", 0.5], ["O", "6l", 0.002, 0.3674, 0.2825]], "relaxed_in": "r²SCAN", "starting_structure": "a calculated one, made by putting other elements into a structure from the Materials Project or the Crystallography Open Database and relaxing it with the learned potential PET-OMat"}, "values": {"sites": {"Sb": {"isomer_shift_mm_per_s": 8.2, "quadrupole_coupling_mm_per_s": -1.08, "Vzz_1e21_V_per_m2": 2.46, "asymmetry": 0.0, "Vzz_axis": "along c", "contact_hyperfine_field_T": null}}}, "ground_state": {"method": "r²SCAN", "program": "dft", "energy_above_hull_meV_per_atom": 24, "magnetic_order": "ferromagnetic", "kind_of_order_is_decided_in_this_method": false}, "notes_on_the_results": {"notes": ["At Sb the calculation gives a contact hyperfine field of +4.3 T, counted as positive along the crystal's net spin moment.", "By Löwdin's projections, Sb's valence shell holds 0.96 s and 1.76 p electrons, of which the p orbital along the axis of Vzz holds 0.58 electrons, and the two across it 0.59 each on average. These counts move charge from anions to cations, so they compare only between sites with like neighbours, and to about 0.03 electron. In our tests an imbalance of under 0.2 electron followed the gradient poorly. In a few test crystals an s electron was worth about −19 mm/s of shift, and a p electron +1.", "The remaining notes are on the crystal's structure and ground state.", "Its Eu has a moment of about 6 μB, which marks it as trivalent, or nearly so. The real trivalent ion has no moment in its ground state, since its orbital moment, which is left out here, cancels its spin. r²SCAN also puts its one empty majority-spin 4f level at or just above the Fermi level, which closes any real gap or makes it far too narrow.", "The magnetic order is undecided, since the lowest states are too close to rank with confidence.", "A distortion to a lower symmetry strains the crystal by up to 0.8% and shifts atoms by up to 0.02 Å, which is averaged out in the structure that is given."]}, "run_times": {"this_property": ["r²SCAN single point with electric field gradients (9 atoms, 320 k-points, spin-polarised): 96 s on 16 vCPUs (Intel Xeon).", "r²SCAN single point (9 atoms, 320 k-points, spin-polarised): 31 s on 16 vCPUs (AMD EPYC).", "Together these used 34 vCPU-minutes."]}}